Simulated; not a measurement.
{"formula": "FeIn(AsO4)2", "space_group": "I-4m2", "property": "surface energy and band edges", "of": {"face": "(1 0 1)", "terminations": ["In, with 2 O at 0.28 Å beneath it as cut", "Fe, with 2 O at 0.31 Å beneath it as cut"]}, "method": {"name": "r²SCAN+U (U = 2.5 eV on Fe) on a slab, with HSE06 for the band edges that are marked so", "program": "dft", "known_error": "Magnets with a gap are untested, and on ten faces of other crystals ionisation energies were on average 0.8 eV too low in r²SCAN and 0.4 eV off in HSE06, and up to 1.7 and 1.1 too low. No slab in those tests had a U."}, "notes": ["The slab was started in the crystal's magnetic order, and no other was tried at the face.", "The band edges are the crystal's own, and leave out the face's states in the gap, which either side may hold.", "The moments are sizes, for each element's outermost atoms, however deep those lie. Each is within a sphere whose radius is about 0.4 of its atom's shortest bond, so a change in that bond at the face changes the value by that alone.", "The cut breaks 9.9 Fe–O (2.11 to 2.28 Å) and 9.9 In–O (2.15 to 2.34 Å) bonds per nm², for the two new faces together.", "The slab's two sides differ, so its energy and stress are their means, and any pair of numbers is in the order of the terminations.", "With a U, the d or f electrons at a face may have several states, and no other was sought.", "The slab is bare and stoichiometric. A learned potential (PET-OMat) chose its cut and starting positions, from which r²SCAN+U relaxed it, with its middle held. A reconstruction may have been missed.", "The remaining notes are on the crystal's structure and ground state.", "In our tests on oxides, the gap in r²SCAN with a U missed measured ones by 0.5 eV on average, and was about as often too wide as too narrow.", "r²SCAN+U can choose the wrong magnetic order, or give one to a crystal that really has none."], "caution": "Some of these results are doubtful; see the notes after them.", "structure": {"cell": {"a": 6.682, "c": 6.151}, "sites": [["Fe", "2a", 0, 0, 0], ["In", "2c", 0, 0.5, 0.25], ["As", "2b", 0, 0, 0.5], ["As", "2d", 0, 0.5, 0.75], ["O", "8i", 0.1832, 0, 0.6878], ["O", "8i", 0.3087, 0, 0.0694]], "relaxed_in": "r²SCAN+U (U = 2.5 eV on Fe)", "starting_structure": "a calculated one from the Alexandria database", "slab": {"atoms": 120, "thickness_A": 22.6, "surface_cell": {"a": 5.64, "b": 11.0, "gamma": 78.0}}}, "values": {"mean_surface_energy_J_per_m2": 0.73, "ionisation_energy_eV": [8.81, 7.95], "electron_affinity_eV": [6.11, 5.24], "ionisation_energy_hse06_eV": [9.8, 8.83], "electron_affinity_hse06_eV": [5.89, 4.92], "filled_surface_states_above_valence_top_eV": 1.28, "mean_tensile_surface_stress_averaged_over_directions_N_per_m": 1.4, "outer_atoms_move_out_from_slab_middle_A": [{"In": -0.06}, {"Fe": -0.46}], "moment_within_spheres_of_topmost_atoms_μB": [{"Fe": 3.99}, {"Fe": 3.92}], "their_moment_within_spheres_in_the_crystal_μB": [{"Fe": 4.12}, {"Fe": 4.12}]}, "ground_state": {"method": "r²SCAN+U", "program": "dft", "energy_above_hull_meV_per_atom": 75, "magnetic_order": "antiferromagnetic"}, "notes_on_the_results": {"notes": ["Relaxing moves O atoms by up to 1.7 Å, so the values are of a face that has rearranged, and may no longer end as it was cut.", "The surface stress isn't converged with thickness: a thinner slab gives 1.7 N/m."]}, "run_times": {"this_property": ["The learned potential PET-OMat, first guess at the structure, which DFT may not use (24 atoms): 8 s on 4 vCPUs (AMD EPYC).", "The learned potential PET-OMat, screening and relaxations of candidate slabs, 4 runs: from 3.1 min (at most 96 atoms, 1 face) to 11 min (at most 200 atoms, 4 faces) on 16 vCPUs, summing to 26 min.", "r²SCAN+U relaxation in a fixed cell, 6 runs (spin-polarised, cell with vacuum): from 46 s (48 atoms, 9 k-points, 7 steps) to 5.7 min (120 atoms, 6 k-points, 12 steps) on 16 vCPUs, summing to 14 min.", "r²SCAN+U single point, 11 runs (spin-polarised, cell with vacuum): from 21 s (48 atoms, 9 k-points) to 2.7 min (144 atoms, 8 k-points) on 16 vCPUs (AMD EPYC), summing to 13 min.", "r²SCAN+U single point, 3 runs (24 atoms, spin-polarised): from 25 s to 41 s (both of those: 48 k-points) on 4 vCPUs (AMD EPYC), summing to 97 s.", "r²SCAN+U single point with band energies, 3 runs (spin-polarised, cell with vacuum): from 2.5 min (72 atoms, 16 k-points, bands at 38 k-points) to 5.2 min (120 atoms, 8 k-points, bands at 22 k-points) on 16 vCPUs (AMD EPYC), summing to 11 min.", "r²SCAN+U single point with band energies (24 atoms, 32 k-points, bands at 1 k-point, spin-polarised): 19 s on 4 vCPUs (AMD EPYC).", "HSE06 single point with band energies (24 atoms, 32 k-points, bands at 1 k-point, spin-polarised): 2.0 min on 16 vCPUs (AMD EPYC).", "HSE06 single point, 3 runs (spin-polarised, cell with vacuum): from 2.6 min (48 atoms, 9 k-points) to 5.1 min (72 atoms, 6 k-points) on 16 vCPUs (AMD EPYC), summing to 11 min.", "Together these used 21 vCPU-hours.", "These runs were for 3 cuts of its faces together."]}}